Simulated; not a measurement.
{"formula": "TiSnF6", "space_group": "C2/c", "property": "Seebeck coefficient against doping and temperature", "of": {"carriers": "electrons"}, "method": {"name": "Boltzmann equation at a constant relaxation time, on r²SCAN's bands with spin–orbit coupling", "program": "The DFT code and BoltzTraP2 26.3.1", "known_error": "In our only tests with gaps over 1 eV in r²SCAN, on three oxides and TiCoSb, whose gaps reach 2.2 eV, it fell short of all 14 measured coefficients, typically by a third. Our checks add no k-points between the lines that a note describes, so a value can occasionally be off by several times what they show, above all where many bands cross near an edge, as in a supercell."}, "notes": ["Each mass is that of one parabolic band with as many electrons and the same conductivity or Seebeck coefficient.", "The values without an axis are for grains of all orientations side by side. In so low a symmetry the axes are the conductivity's principal ones, which are found anew at each doping and temperature.", "While one sign of carrier conducts, the coefficient depends on how the relaxation time changes with energy, and not on its length. The second set of values has scattering in proportion to the density of states, which in doped crystals missed measurements by more, nearly always falling short, and sometimes had the wrong sign.", "Doping only moves the Fermi level in the static crystal's bands, which is crude at 10²¹ per cm³. Phonon drag and polarons are left out, and whether the crystal can be so doped or so heated isn't calculated.", "The remaining notes are on the crystal's structure and ground state.", "The gap of a halide in r²SCAN is typically 25 to 35% too narrow, by our tests."], "caution": "Some of these results are doubtful; see the notes after them.", "structure": {"cell": {"a": 9.748, "b": 5.015, "c": 9.907, "beta": 103.46}, "sites": [["Ti", "4c", 0.25, 0.25, 0], ["Sn", "4e", 0, 0.2419, 0.25], ["F", "8f", 0.0925, 0.417, 0.8781], ["F", "8f", 0.1435, 0.0523, 0.4975], ["F", "8f", 0.1868, 0.3753, 0.1545]], "relaxed_in": "r²SCAN", "starting_structure": "a guess, made by putting other elements into another crystal's structure, and relaxing or resizing it with learned potentials"}, "values": {"net_doping_per_cm3": [1e+18, 1e+19, 1e+20, 1e+21], "seebeck_coefficient_microvolt_per_K": {"300 K": [-784, -585, -388, -194], "600 K": [-852, -654, -455, -258], "900 K": [-892, -694, -495, -298]}, "seebeck_coefficient_with_scattering_by_density_of_states_microvolt_per_K": {"300 K": [-717, -518, -321, -132], "600 K": [-824, -626, -428, -235], "900 K": [-879, -681, -482, -287]}, "seebeck_coefficient_by_axis_microvolt_per_K": {"best conducting": {"300 K": [-795, -597, -399, -204], "600 K": [-842, -644, -445, -246], "900 K": [-876, -678, -479, -281]}, "second": {"300 K": [-764, -566, -368, -175], "600 K": [-866, -668, -470, -276], "900 K": [-914, -715, -517, -320]}, "third": {"300 K": [-774, -575, -378, -185], "600 K": [-863, -665, -467, -272], "900 K": [-907, -708, -510, -313]}}, "conductivity_over_relaxation_time_1e18_per_ohm_m_s": {"300 K": [0.0011, 0.011, 0.11, 0.94], "600 K": [0.00056, 0.0056, 0.056, 0.52], "900 K": [0.00041, 0.0041, 0.041, 0.39]}, "conductivity_over_relaxation_time_by_axis_1e18_per_ohm_m_s": {"best conducting": {"300 K": [0.0019, 0.019, 0.19, 1.7], "600 K": [0.00097, 0.0097, 0.097, 0.91], "900 K": [0.00066, 0.0066, 0.066, 0.63]}, "second": {"300 K": [0.00083, 0.0082, 0.081, 0.66], "600 K": [0.00041, 0.0041, 0.041, 0.38], "900 K": [0.00033, 0.0033, 0.033, 0.32]}, "third": {"300 K": [0.00058, 0.0058, 0.057, 0.48], "600 K": [0.0003, 0.003, 0.03, 0.28], "900 K": [0.00023, 0.0023, 0.023, 0.22]}}, "fermi_level_above_the_conduction_band_bottom_eV": {"300 K": [-0.19, -0.12, -0.06, 0.0], "600 K": [-0.43, -0.31, -0.19, -0.07], "900 K": [-0.69, -0.51, -0.33, -0.15]}, "conductivity_mass_in_electron_masses": {"300 K": [26, 26, 26, 30], "600 K": [50, 50, 51, 54], "900 K": [69, 69, 69, 72]}, "seebeck_mass_in_electron_masses": {"300 K": [9.5, 9.5, 9.4, 9.1], "600 K": [8.0, 8.0, 8.0, 7.8], "900 K": [7.3, 7.3, 7.3, 7.2]}, "highest_power_factor_over_relaxation_time_1e10_W_per_m_K2_s": {"300 K": 3.5, "600 K": 3.5, "900 K": 3.5}, "doping_at_that_power_factor_per_cm3": {"300 K": 1e+21, "600 K": 1e+21, "900 K": 1e+21}, "seebeck_coefficient_at_that_power_factor_microvolt_per_K": {"300 K": -194, "600 K": -258, "900 K": -298}, "gap_of_these_bands_eV": 2.99}, "ground_state": {"method": "r²SCAN", "program": "dft", "energy_above_hull_meV_per_atom": 7, "magnetic_order": "none"}, "notes_on_the_results": {"notes": ["The electrons are so heavy that they may hop rather than move in bands, which the calculation assumes.", "The bands have a gap of 2.99 eV, against a gap of 2.99 eV without spin–orbit coupling.", "Within 0.3 eV of their bottom, the conduction bands have minima at Γ (one valley), at the zone-boundary point k = (0, 0, 0.5) (one valley, 0.06 eV higher), at a point near k = (0.01, 0.54, 0) (2 valleys, 0.15 eV higher), at Γ (one valley, 0.21 eV higher) and further off at other points. Here k is in the reciprocal axes of the conventional cell. Valleys with a barrier of under 15 meV between them count as one. Where two bands cross, the interpolation can make the crossing look like a valley.", "The sums count the calculated bands' states within 1.2 eV of the band edges, with BoltzTraP2's limit on the Fermi function's argument (fd._FD_XMAX) set to 60. For the second set, our script finds the mean squared velocity at each energy in bins of 0.005 meV, on up to eight randomly shifted k-meshes.", "BoltzTraP2 interpolated the bands from 490 k-points that symmetry leaves distinct, and misses further points near the edges by about 1 meV. The crystal's lattice planes lie up to 9.6 Å apart, so each k-point near a band edge was put on a line of 12 across the zone, at right angles to those planes. As a check, the sums were repeated with lines of half as many, and with a Fourier series that is smoother from one line to the next, each time with other random shifts. That changes the given tables of Seebeck coefficients and conductivities by 3% or less, with a coefficient's size taken as at least 86 μV/K and at most 500.", "The highest power factor is sought among the dopings of 10¹⁷ to 10²¹ per cm³ that give the coefficient the carriers' own sign, and leave the Fermi level within 0.5 eV of the gap. At 300, 600 and 900 K it is still rising at one of those limits.", "The remaining notes are on the crystal's structure and ground state.", "The crystal lies 7 meV per atom above another structure of this formula, one from our own calculations in space group P-1."]}, "run_times": {"this_property": ["r²SCAN+SOC single point with band energies, 2 runs (16 atoms, 50 k-points): 17 s (bands at 106 k-points) and 26 s (bands at 53 k-points) on 16 vCPUs.", "r²SCAN+SOC single point with band energies, 2 runs (16 atoms, 50 k-points): 38 s (bands at 189 k-points) and 2.5 min (bands at 188 k-points) on 16 vCPUs (Intel Xeon).", "BoltzTraP2, band interpolation and Boltzmann transport, 3 runs (16 atoms, 8 bands): from 14 s (490 irreducible k-points) to 18 s (250 irreducible k-points) on 4 vCPUs (AMD EPYC), summing to 46 s.", "BoltzTraP2, band interpolation and search for valleys (16 atoms, 8 bands, 119 irreducible k-points): 1 s on 4 vCPUs (AMD EPYC).", "Together these used 64 vCPU-minutes."]}}